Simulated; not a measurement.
{"formula": "ZrVO4", "space_group": "I4_1md", "property": "Bader charges", "method": {"name": "r²SCAN+U (U = 1 eV on V), with Bader's analysis of the density", "program": "our DFT code", "known_error": "In our tests on over 100 crystals, our DFT code's and VASP's mean charges of an element differed by 0.01 e in the median, and by about 0.3 e at most, in perchlorates, where our DFT code's match a calculation with all the electrons."}, "notes": ["A Bader charge is not an oxidation state: in a salt it's usually smaller, and in an alloy it also counts how the atoms share the space.", "Our own script averages the atoms' charges, and gives any maximum of the density on a bond between two like atoms of a non-metal or metalloid to those atoms.", "The remaining notes are on the crystal's structure and ground state.", "r²SCAN+U can choose the wrong magnetic order, or give one to a crystal that really has none.", "A U can give moments to a compound with one d electron that really has none, as it does the metal SrVO₃, and VO₂, whose ions really pair."], "structure": {"cell": {"a": 6.662, "c": 6.137}, "sites": [["Zr", "4a", 0, 0, 0], ["V", "4a", 0, 0, 0.4998], ["O", "8b", 0, 0.1919, 0.2729], ["O", "8b", 0, 0.1971, 0.7344]], "relaxed_in": "r²SCAN+U (U = 1 eV on V)", "starting_structure": "a calculated one from the Alexandria database"}, "values": {"mean_charges_e": {"Zr": 2.69, "V": 2.25, "O": -1.24}, "mean_basin_volumes_Å3": {"Zr": 10.0, "V": 6.9, "O": 12.8}}, "ground_state": {"method": "r²SCAN+U", "program": "our DFT code", "energy_above_hull_meV_per_atom": 104, "magnetic_order": "ferromagnetic"}, "notes_on_the_results": {"notes": ["The remaining notes are on the crystal's structure and ground state.", "Another structure of this formula, one from Alexandria in space group P2/c, lies 98 meV per atom below the crystal."]}, "run_times": {"this_property": ["Our DFT code, r²SCAN+U single point with Bader charges (12 atoms, 256 k-points, spin-polarised): 47 s on 4 vCPUs (AMD EPYC)."]}}